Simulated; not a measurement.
{"formula": "KAmAsS4", "space_group": "P2_1/m", "property": "magnetic ground state among collinear orders", "method": {"name": "r²SCAN+rVV10", "program": "dft", "known_error": "On compounds of Ce, Yb and the actinides in our tests, it told rightly whether a magnet has a net moment or is an antiferromagnet in 29 of 41, and gave moments to 30 of 43 that have no magnetic order."}, "notes": ["The moments are spins alone, and a site's is that within a sphere whose radius is about 0.4 of its atom's shortest bond.", "A label such as S3 counts that element's sites, in the structure's order.", "The values with spin–orbit coupling rest on a further run, with no atom moved and the spins started along c. All the others leave it out.", "Nearly all the compounds of Am from which the hull is built are copies of like elements' compounds, so a missing competing phase is likelier than usual.", "A partly filled 5f shell has several states in r²SCAN, and a calculation can end in one that is up to 0.1 eV per atom above the lowest, with another gap and another ranking of the magnetic orders. In our tests against measurement, r²SCAN bound trivalent americium too weakly, by about 0.8 eV for each Am atom, and tetravalent by 0.4. So it can make americium divalent where it really isn't.", "The moments on americium are the spins alone, without the orbital moment. In trivalent americium, the usual kind, the orbital moment cancels the spin, so americium may really have no moment.", "r²SCAN puts the filled 5f levels of americium too high and the empty ones too low, so the real gap may be much wider than r²SCAN's.", "With spin–orbit coupling a gap in r²SCAN+rVV10 is usually too narrow, so it needn't be nearer the real one than the gap without."], "caution": "Some of these results are doubtful; see the notes after them.", "values": {"magnetic_order": "antiferromagnetic", "kind_of_order_is_decided_in_this_method": true, "net_moment_μB_per_formula_unit": 0.0, "site_moments_μB": {"Am": [6.4, -6.4], "S3": [0.04, -0.04, 0.0]}, "with_spin_orbit": {"sizes_of_spin_moments_μB": {"Am": 6.17}}, "without_it_on_the_same_k_points": {"sizes_of_spin_moments_μB": {"Am": 6.4}}, "list_of_orders": [{"order": "the ground state's order (spins opposed in half of the Am–Am pairs at 4.39 Å, half at 5.20 Å, all at 6.65 Å and half at 8.17 Å)", "energy_meV_per_magnetic_atom": -6.4}, {"order": "spins opposed in half of the Am–Am pairs at 4.39 Å, half at 5.20 Å, half at 6.65 Å and half at 8.17 Å", "energy_meV_per_magnetic_atom": -5.8}, {"order": "spins opposed in none of the Am–Am pairs at 4.39 Å, all at 5.20 Å, half at 6.65 Å and none at 8.17 Å", "energy_meV_per_magnetic_atom": -5.3}, {"order": "spins opposed in none of the Am–Am pairs at 4.39 Å, all at 5.20 Å, half at 6.65 Å and all at 8.17 Å", "energy_meV_per_magnetic_atom": -5.1}, {"order": "parallel spins", "energy_meV_per_magnetic_atom": 0}]}, "structure": {"cell": {"a": 6.656, "b": 6.651, "c": 8.576, "beta": 107.71}, "sites": [["K", "2e", 0.2279, 0.25, 0.4327], ["Am", "2e", 0.2745, 0.25, 0.9497], ["As", "2e", 0.7104, 0.25, 0.8067], ["S", "2e", 0.8977, 0.25, 0.0645], ["S", "2e", 0.915, 0.25, 0.6516], ["S", "4f", 0.5039, 0.0086, 0.2336]], "relaxed_in": "r²SCAN+rVV10", "starting_structure": "a guess, made by putting other elements into another crystal's structure, with its cell estimated from like compounds, by learned potentials and a fit to DFT's volumes"}, "ground_state": {"method": "r²SCAN+rVV10", "program": "dft", "energy_above_hull_meV_per_atom": 78}, "notes_on_the_results": {"notes": ["By their coarse meshes of k-points, the list's energies can be several meV off.", "Spins are opposed in half of the Am–Am pairs at 4.39 Å and in half at 5.20 Å. The spins form alternating (110) layers, 4.6 Å apart. The pairs that S bridges at over 140° are Am–S–Am at 6.65 Å (143°), all opposed.", "This is the lowest state found from ten collinear starts. The list's distances and energies, per Am, are from rougher runs with fewer k-points, on the structure relaxed from parallel spins. With the two compared states relaxed and with the full k-points, this state lies 7.3 meV per Am below parallel spins. The list leaves out further states, from +0.3 up."]}}